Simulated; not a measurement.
{"material": "amorphous B₀.₉Nb₀.₁O₁.₆ on GaN", "family": "amorphous insulators on GaN and silicon carbide", "design": {"channel": "GaN", "host": "B", "guest": "Nb", "share": 0.1, "nitrogen": 0}, "what": "one periodic stack of amorphous B₀.₉Nb₀.₁O₁.₆ and GaN(0001), with two interfaces", "formula": "Ga120Nb5B45H18N120O89", "method": "Quenched from the melt with the learned potential PET-MAD, and partly relaxed in r²SCAN with the channel's inner planes held. The barriers use this stack's line-up, HSE06 edges for the channel, and dielectric-dependent PBE0 edges for the vibrating glass. The channel is two mirrored halves, whose backs are capped with hydrogen and face each other across a gap.", "check_against_measurements": {"summary": "Barriers for holes were compared with 18 photoemission values from three groups, mostly of simple oxides on GaN. A change of insulator within one group's values was 0.63 eV off, against 1.03 eV for predicting no change, but among the metal oxides alone it was hardly better than predicting no change. Barriers for electrons failed the same check (1.6 eV off, no better than no change), and oxynitrides, the interface's own dipole and the other properties are unchecked.", "properties": {"barrier for holes": {"bar": "missed, with an error in a change of 0.63 eV, where 0.5 was allowed and predicting no change gives 1.03", "least_change_taken_as_resolved": "0.65 eV"}}, "failed": {"barrier for electrons": "an error in a change of 1.63 eV, against a bar of 0.50 and 1.60 for predicting no change"}}, "known_limit": "Against 12 measured cases on GaN and SiC, ten of this method's conduction edges were within about 0.8 eV, as often high as low. MgO's was about 3 eV too low, and that of an oxide of Al and Ti 1.5 eV too high. So a change in the barrier for electrons between insulators was no better than predicting none.", "caveats": ["By our own rule, a cell is partly crystallised if its cations' strongest Bragg peak is over half a perfect crystal's. Glassy ones have 0.15 to 0.4 of it, and some lie between.", "The hybrid's gaps of these glasses can miss those of real films by about 2 eV either way. Silica's is 9.9 eV against a measured 8.9 (Afanas'ev and Stesmans, 2000), and MgO's barriers on GaN are 2.3 eV for holes and 0.1 for electrons, against a measured 1.2 and 2.8 (Supardan and colleagues, 2019)."], "quench_ps": 13.8, "partly_crystallised": false, "strongest_bragg_peak_of_the_cations": 0.173, "barriers_ev": {"electrons": 2.135, "holes": 2.675}, "r2scan_gap_at_one_k_point_ev": 2.136, "largest_force_left_ev_angstrom": 0.382, "structure_from_learned_potential": {"lattice_angstrom": [[9.567, 5.524, 0.0], [-9.567, 5.524, 0.0], [0.0, 0.0, 48.679]], "sites_fractional": [["Ga", 0.998, 0.5032, 0.5747], ["Ga", 0.1671, 0.8338, 0.5755], ["Ga", 0.0026, 0.9992, 0.5742], ["Ga", 0.1547, 0.3276, 0.5775], ["Ga", 0.3335, 0.6671, 0.5739], ["Ga", 0.3279, 0.1647, 0.5769], ["Ga", 0.4912, 0.4962, 0.5758], ["Ga", 0.6711, 0.8293, 0.5806], ["Ga", 0.4978, 0.9969, 0.5745], ["Ga", 0.6572, 0.3283, 0.5779], ["Ga", 0.8283, 0.6777, 0.5768], ["Ga", 0.8301, 0.1709, 0.5747], ["N", 0.1642, 0.6657, 0.5616], ["N", 0.3319, 0.0005, 0.5629], ["N", 0.1644, 0.169, 0.5624], ["N", 0.3221, 0.4932, 0.5634], ["N", 0.5033, 0.831, 0.5628], ["N", 0.4941, 0.3309, 0.5638], ["N", 0.6565, 0.6619, 0.5626], ["N", 0.8316, 0.0001, 0.5649], ["N", 0.6635, 0.1679, 0.5623], ["N", 0.8275, 0.503, 0.5662], ["N", 0.0007, 0.8308, 0.5618], ["N", 0.9968, 0.338, 0.5621], ["Ga", 0.1665, 0.6667, 0.5223], ["Ga", 0.333, 0.0002, 0.523], ["Ga", 0.1669, 0.1676, 0.5229], ["Ga", 0.3315, 0.4984, 0.5232], ["Ga", 0.5015, 0.833, 0.5232], ["Ga", 0.4991, 0.3329, 0.5235], ["Ga", 0.665, 0.6668, 0.5232], ["Ga", 0.8319, 0.9988, 0.5238], ["Ga", 0.6663, 0.1672, 0.5228], ["Ga", 0.8319, 0.5006, 0.524], ["Ga", 0.0002, 0.8324, 0.5225], ["Ga", 0.0006, 0.3342, 0.5226], ["N", 0.0, 0.5, 0.5099], ["N", 0.1667, 0.8333, 0.5099], ["N", 0.0, 0.0, 0.5099], ["N", 0.1667, 0.3333, 0.5099], ["N", 0.3333, 0.6667, 0.5099], ["N", 0.3333, 0.1667, 0.5099], ["N", 0.5, 0.5, 0.5099], ["N", 0.6667, 0.8333, 0.5099], ["N", 0.5, 0.0, 0.5099], ["N", 0.6667, 0.3333, 0.5099], ["N", 0.8333, 0.6667, 0.5099], ["N", 0.8333, 0.1667, 0.5099], ["Ga", 0.0, 0.5, 0.4697], ["Ga", 0.1667, 0.8333, 0.4697], ["Ga", 0.0, 0.0, 0.4697], ["Ga", 0.1667, 0.3333, 0.4697], ["Ga", 0.3333, 0.6667, 0.4697], ["Ga", 0.3333, 0.1667, 0.4697], ["Ga", 0.5, 0.5, 0.4697], ["Ga", 0.6667, 0.8333, 0.4697], ["Ga", 0.5, 0.0, 0.4697], ["Ga", 0.6667, 0.3333, 0.4697], ["Ga", 0.8333, 0.6667, 0.4697], ["Ga", 0.8333, 0.1667, 0.4697], ["N", 0.1667, 0.6667, 0.4565], ["N", 0.3333, 1.0, 0.4565], ["N", 0.1667, 0.1667, 0.4565], ["N", 0.3333, 0.5, 0.4565], ["N", 0.5, 0.8333, 0.4565], ["N", 0.5, 0.3333, 0.4565], ["N", 0.6667, 0.6667, 0.4565], ["N", 0.8333, 1.0, 0.4565], ["N", 0.6667, 0.1667, 0.4565], ["N", 0.8333, 0.5, 0.4565], ["N", 0.0, 0.8333, 0.4565], ["N", 1.0, 0.3333, 0.4565], ["Ga", 0.1667, 0.6667, 0.4163], ["Ga", 0.3333, 1.0, 0.4163], ["Ga", 0.1667, 0.1667, 0.4163], ["Ga", 0.3333, 0.5, 0.4163], ["Ga", 0.5, 0.8333, 0.4163], ["Ga", 0.5, 0.3333, 0.4163], ["Ga", 0.6667, 0.6667, 0.4163], ["Ga", 0.8333, 1.0, 0.4163], ["Ga", 0.6667, 0.1667, 0.4163], ["Ga", 0.8333, 0.5, 0.4163], ["Ga", 0.0, 0.8333, 0.4163], ["Ga", 1.0, 0.3333, 0.4163], ["N", 0.0, 0.5, 0.4032], ["N", 0.1667, 0.8333, 0.4032], ["N", 0.0, 0.0, 0.4032], ["N", 0.1667, 0.3333, 0.4032], ["N", 0.3333, 0.6667, 0.4032], ["N", 0.3333, 0.1667, 0.4032], ["N", 0.5, 0.5, 0.4032], ["N", 0.6667, 0.8333, 0.4032], ["N", 0.5, 0.0, 0.4032], ["N", 0.6667, 0.3333, 0.4032], ["N", 0.8333, 0.6667, 0.4032], ["N", 0.8333, 0.1667, 0.4032], ["Ga", 0.0, 0.5, 0.363], ["Ga", 0.1667, 0.8333, 0.363], ["Ga", 0.0, 0.0, 0.363], ["Ga", 0.1667, 0.3333, 0.363], ["Ga", 0.3333, 0.6667, 0.363], ["Ga", 0.3333, 0.1667, 0.363], ["Ga", 0.5, 0.5, 0.363], ["Ga", 0.6667, 0.8333, 0.363], ["Ga", 0.5, 0.0, 0.363], ["Ga", 0.6667, 0.3333, 0.363], ["Ga", 0.8333, 0.6667, 0.363], ["Ga", 0.8333, 0.1667, 0.363], ["N", 0.1667, 0.6667, 0.3498], ["N", 0.3333, 1.0, 0.3498], ["N", 0.1667, 0.1667, 0.3498], ["N", 0.3333, 0.5, 0.3498], ["N", 0.5, 0.8333, 0.3498], ["N", 0.5, 0.3333, 0.3498], ["N", 0.6667, 0.6667, 0.3498], ["N", 0.8333, 1.0, 0.3498], ["N", 0.6667, 0.1667, 0.3498], ["N", 0.8333, 0.5, 0.3498], ["N", 0.0, 0.8333, 0.3498], ["N", 1.0, 0.3333, 0.3498], ["H", 0.3333, 1.0, 0.3289], ["H", 0.1667, 0.1667, 0.3289], ["H", 0.3333, 0.5, 0.3289], ["H", 0.5, 0.8333, 0.3289], ["H", 0.6667, 0.6667, 0.3289], ["H", 0.6667, 0.1667, 0.3289], ["H", 0.8333, 0.5, 0.3289], ["H", 0.0, 0.8333, 0.3289], ["H", 1.0, 0.3333, 0.3289], ["Ga", 0.0012, 0.5045, 0.0009], ["Ga", 0.1638, 0.8306, 0.0012], ["Ga", 0.0002, 0.9984, 0.0005], ["Ga", 0.1655, 0.3322, 0.9992], ["Ga", 0.3362, 0.664, 0.9994], ["Ga", 0.3287, 0.1653, 0.0002], ["Ga", 0.497, 0.5033, 0.9994], ["Ga", 0.6699, 0.8328, 0.0003], ["Ga", 0.4965, 0.9975, 0.9996], ["Ga", 0.6682, 0.3365, 0.0006], ["Ga", 0.8304, 0.667, 0.0006], ["Ga", 0.8337, 0.1682, 0.007], ["N", 0.1709, 0.6678, 0.013], ["N", 0.3323, 0.9998, 0.0133], ["N", 0.1635, 0.1662, 0.0136], ["N", 0.3282, 0.4953, 0.014], ["N", 0.5031, 0.8349, 0.0125], ["N", 0.499, 0.3333, 0.0114], ["N", 0.6648, 0.6656, 0.0139], ["N", 0.8355, 0.0029, 0.0142], ["N", 0.6651, 0.1676, 0.0127], ["N", 0.8312, 0.4991, 0.0148], ["N", 0.9972, 0.8315, 0.0139], ["N", 0.0001, 0.3363, 0.0131], ["Ga", 0.1681, 0.6672, 0.0532], ["Ga", 0.3331, 0.0, 0.0533], ["Ga", 0.1662, 0.1669, 0.0533], ["Ga", 0.3328, 0.4995, 0.0533], ["Ga", 0.5003, 0.8332, 0.0528], ["Ga", 0.4997, 0.3339, 0.0527], ["Ga", 0.6664, 0.666, 0.0534], ["Ga", 0.8337, 0.9986, 0.0543], ["Ga", 0.6648, 0.1668, 0.0539], ["Ga", 0.8332, 0.5002, 0.0539], ["Ga", 0.9994, 0.8327, 0.0536], ["Ga", 0.0024, 0.3357, 0.0539], ["N", 0.0, 0.5, 0.0665], ["N", 0.1667, 0.8333, 0.0665], ["N", 0.0, 0.0, 0.0665], ["N", 0.1667, 0.3333, 0.0665], ["N", 0.3333, 0.6667, 0.0665], ["N", 0.3333, 0.1667, 0.0665], ["N", 0.5, 0.5, 0.0665], ["N", 0.6667, 0.8333, 0.0665], ["N", 0.5, 0.0, 0.0665], ["N", 0.6667, 0.3333, 0.0665], ["N", 0.8333, 0.6667, 0.0665], ["N", 0.8333, 0.1667, 0.0665], ["Ga", 0.0, 0.5, 0.1067], ["Ga", 0.1667, 0.8333, 0.1067], ["Ga", 0.0, 0.0, 0.1067], ["Ga", 0.1667, 0.3333, 0.1067], ["Ga", 0.3333, 0.6667, 0.1067], ["Ga", 0.3333, 0.1667, 0.1067], ["Ga", 0.5, 0.5, 0.1067], ["Ga", 0.6667, 0.8333, 0.1067], ["Ga", 0.5, 0.0, 0.1067], ["Ga", 0.6667, 0.3333, 0.1067], ["Ga", 0.8333, 0.6667, 0.1067], ["Ga", 0.8333, 0.1667, 0.1067], ["N", 0.1667, 0.6667, 0.1199], ["N", 0.3333, 1.0, 0.1199], ["N", 0.1667, 0.1667, 0.1199], ["N", 0.3333, 0.5, 0.1199], ["N", 0.5, 0.8333, 0.1199], ["N", 0.5, 0.3333, 0.1199], ["N", 0.6667, 0.6667, 0.1199], ["N", 0.8333, 1.0, 0.1199], ["N", 0.6667, 0.1667, 0.1199], ["N", 0.8333, 0.5, 0.1199], ["N", 0.0, 0.8333, 0.1199], ["N", 1.0, 0.3333, 0.1199], ["Ga", 0.1667, 0.6667, 0.1601], ["Ga", 0.3333, 1.0, 0.1601], ["Ga", 0.1667, 0.1667, 0.1601], ["Ga", 0.3333, 0.5, 0.1601], ["Ga", 0.5, 0.8333, 0.1601], ["Ga", 0.5, 0.3333, 0.1601], ["Ga", 0.6667, 0.6667, 0.1601], ["Ga", 0.8333, 1.0, 0.1601], ["Ga", 0.6667, 0.1667, 0.1601], ["Ga", 0.8333, 0.5, 0.1601], ["Ga", 0.0, 0.8333, 0.1601], ["Ga", 1.0, 0.3333, 0.1601], ["N", 0.0, 0.5, 0.1732], ["N", 0.1667, 0.8333, 0.1732], ["N", 0.0, 0.0, 0.1732], ["N", 0.1667, 0.3333, 0.1732], ["N", 0.3333, 0.6667, 0.1732], ["N", 0.3333, 0.1667, 0.1732], ["N", 0.5, 0.5, 0.1732], ["N", 0.6667, 0.8333, 0.1732], ["N", 0.5, 0.0, 0.1732], ["N", 0.6667, 0.3333, 0.1732], ["N", 0.8333, 0.6667, 0.1732], ["N", 0.8333, 0.1667, 0.1732], ["Ga", 0.0, 0.5, 0.2134], ["Ga", 0.1667, 0.8333, 0.2134], ["Ga", 0.0, 0.0, 0.2134], ["Ga", 0.1667, 0.3333, 0.2134], ["Ga", 0.3333, 0.6667, 0.2134], ["Ga", 0.3333, 0.1667, 0.2134], ["Ga", 0.5, 0.5, 0.2134], ["Ga", 0.6667, 0.8333, 0.2134], ["Ga", 0.5, 0.0, 0.2134], ["Ga", 0.6667, 0.3333, 0.2134], ["Ga", 0.8333, 0.6667, 0.2134], ["Ga", 0.8333, 0.1667, 0.2134], ["N", 0.1667, 0.6667, 0.2266], ["N", 0.3333, 1.0, 0.2266], ["N", 0.1667, 0.1667, 0.2266], ["N", 0.3333, 0.5, 0.2266], ["N", 0.5, 0.8333, 0.2266], ["N", 0.5, 0.3333, 0.2266], ["N", 0.6667, 0.6667, 0.2266], ["N", 0.8333, 1.0, 0.2266], ["N", 0.6667, 0.1667, 0.2266], ["N", 0.8333, 0.5, 0.2266], ["N", 0.0, 0.8333, 0.2266], ["N", 1.0, 0.3333, 0.2266], ["H", 0.3333, 1.0, 0.2475], ["H", 0.1667, 0.1667, 0.2475], ["H", 0.3333, 0.5, 0.2475], ["H", 0.5, 0.8333, 0.2475], ["H", 0.6667, 0.6667, 0.2475], ["H", 0.6667, 0.1667, 0.2475], ["H", 0.8333, 0.5, 0.2475], ["H", 0.0, 0.8333, 0.2475], ["H", 1.0, 0.3333, 0.2475], ["O", 0.0407, 0.8853, 0.8615], ["O", 0.4756, 0.088, 0.6713], ["B", 0.9095, 0.339, 0.9111], ["O", 0.3183, 0.9499, 0.7062], ["B", 0.7951, 0.7021, 0.7189], ["B", 0.7955, 0.657, 0.8091], ["O", 0.9773, 0.3209, 0.9326], ["O", 0.473, 0.5158, 0.6127], ["O", 0.7301, 0.5156, 0.8147], ["O", 0.9402, 0.3314, 0.8838], ["B", 0.8947, 0.0515, 0.6577], ["B", 0.8492, 0.9342, 0.9519], ["B", 0.2468, 0.7833, 0.7734], ["O", 0.0468, 0.9773, 0.6105], ["O", 0.3916, 0.5542, 0.9229], ["B", 0.6961, 0.6063, 0.7644], ["O", 0.6211, 0.2881, 0.795], ["B", 0.7009, 0.3081, 0.9355], ["B", 0.1895, 0.6823, 0.6152], ["B", 0.0168, 0.5526, 0.7729], ["O", 0.7809, 0.703, 0.7837], ["B", 0.3287, 0.5737, 0.9014], ["O", 0.2356, 0.2079, 0.8118], ["B", 0.3095, 0.6211, 0.6883], ["B", 0.0298, 0.7562, 0.7051], ["B", 0.7133, 0.0813, 0.7294], ["O", 0.1255, 0.3678, 0.8178], ["B", 0.1971, 0.3872, 0.7075], ["O", 0.1289, 0.7172, 0.7063], ["O", 0.0771, 0.9445, 0.9087], ["O", 0.9075, 0.1778, 0.8467], ["O", 0.2565, 0.5287, 0.7096], ["Nb", 0.188, 0.9874, 0.9411], ["B", 0.8536, 0.5227, 0.9614], ["O", 0.1469, 0.2673, 0.9151], ["O", 0.0952, 0.2811, 0.6141], ["O", 0.9849, 0.9935, 0.825], ["O", 0.8861, 0.9605, 0.7309], ["B", 0.6541, 0.4245, 0.7944], ["O", 0.3036, 0.6674, 0.6122], ["O", 0.7449, 0.1345, 0.7031], ["O", 0.729, 0.852, 0.9652], ["O", 0.707, 0.2481, 0.6571], ["B", 0.1885, 0.3217, 0.8895], ["O", 0.8805, 0.7435, 0.8288], ["O", 0.9082, 0.6822, 0.7195], ["B", 0.4834, 0.967, 0.7548], ["B", 0.5731, 0.9444, 0.6265], ["B", 0.8551, 0.9213, 0.704], ["O", 0.0311, 0.1228, 0.7637], ["O", 0.1934, 0.0455, 0.7763], ["O", 0.3509, 0.76, 0.6925], ["O", 0.862, 0.9702, 0.6356], ["O", 0.9758, 0.5269, 0.9645], ["B", 0.8114, 0.3883, 0.7422], ["B", 0.7095, 0.3263, 0.6336], ["O", 0.51, 0.9959, 0.6114], ["B", 0.4803, 0.0715, 0.94], ["O", 0.6121, 0.2821, 0.6143], ["B", 0.956, 0.4916, 0.6373], ["O", 0.1611, 0.0212, 0.653], ["O", 0.8497, 0.2145, 0.6114], ["O", 0.3589, 0.8437, 0.7559], ["O", 0.5093, 0.0742, 0.7725], ["B", 0.1361, 0.0932, 0.7572], ["O", 0.7955, 0.0918, 0.8903], ["O", 0.0584, 0.8714, 0.69], ["O", 0.4355, 0.6895, 0.8372], ["O", 0.3334, 0.6933, 0.8931], ["O", 0.1859, 0.1054, 0.7313], ["B", 0.5941, 0.106, 0.6606], ["O", 0.5076, 0.0217, 0.9629], ["O", 0.3209, 0.5774, 0.6629], ["O", 0.7851, 0.7836, 0.699], ["O", 0.9408, 0.1952, 0.6535], ["O", 0.3267, 0.8787, 0.8456], ["O", 0.5797, 0.9813, 0.7356], ["O", 0.2542, 0.8188, 0.8002], ["O", 0.2843, 0.1426, 0.9634], ["O", 0.2926, 0.0355, 0.8194], ["B", 0.2712, 0.1998, 0.7123], ["O", 0.3545, 0.0061, 0.9262], ["O", 0.2555, 0.4607, 0.8833], ["B", 0.2945, 0.9142, 0.8211], ["O", 0.6004, 0.6534, 0.6615], ["O", 0.0283, 0.4793, 0.7938], ["O", 0.1415, 0.3128, 0.9624], ["O", 0.3643, 0.181, 0.6974], ["O", 0.612, 0.4695, 0.7719], ["O", 0.9832, 0.9775, 0.9624], ["O", 0.2935, 0.1423, 0.6137], ["B", 0.9048, 0.8725, 0.626], ["Nb", 0.8972, 0.3038, 0.6879], ["B", 0.8777, 0.1993, 0.8724], ["O", 0.6852, 0.2707, 0.7481], ["O", 0.052, 0.3114, 0.7046], ["B", 0.9146, 0.0719, 0.7472], ["O", 0.8406, 0.9918, 0.9278], ["O", 0.3538, 0.6506, 0.9629], ["O", 0.9867, 0.458, 0.6621], ["B", 0.052, 0.8976, 0.6629], ["O", 0.8249, 0.4588, 0.6304], ["O", 0.0551, 0.5506, 0.6161], ["B", 0.2404, 0.0947, 0.8022], ["O", 0.8228, 0.1209, 0.7482], ["O", 0.8994, 0.0225, 0.6845], ["O", 0.1805, 0.7979, 0.6126], ["O", 0.5922, 0.8326, 0.6178], ["Nb", 0.3044, 0.6993, 0.8539], ["O", 0.8855, 0.4887, 0.7609], ["O", 0.4814, 0.5227, 0.9633], ["B", 0.4107, 0.5789, 0.9508], ["B", 0.0958, 0.4735, 0.8166], ["B", 0.0912, 0.3033, 0.9372], ["B", 0.9663, 0.8759, 0.8377], ["Nb", 0.0821, 0.1939, 0.833], ["O", 0.8614, 0.3992, 0.7157], ["O", 0.7247, 0.3761, 0.9611], ["O", 0.5804, 0.1955, 0.9286], ["B", 0.8422, 0.007, 0.9006], ["O", 0.1616, 0.2284, 0.8681], ["O", 0.1476, 0.8415, 0.9637], ["O", 0.1225, 0.6762, 0.7635], ["O", 0.6927, 0.641, 0.738], ["O", 0.8057, 0.3694, 0.9166], ["B", 0.173, 0.0521, 0.6253], ["O", 0.8092, 0.7822, 0.6055], ["O", 0.8224, 0.6245, 0.9638], ["Nb", 0.4806, 0.6428, 0.6384], ["O", 0.8931, 0.9471, 0.883], ["O", 0.1301, 0.5652, 0.8376], ["O", 0.616, 0.9985, 0.6526], ["B", 0.6071, 0.2132, 0.7718], ["B", 0.0053, 0.9257, 0.885], ["B", 0.3835, 0.0706, 0.6916], ["O", 0.9419, 0.8089, 0.6472], ["B", 0.9662, 0.2332, 0.6243], ["B", 0.2686, 0.8101, 0.7018], ["O", 0.2742, 0.3247, 0.7087]]}, "structure_after_r2scan": {"lattice_angstrom": [[9.567, 5.524, 0.0], [-9.567, 5.524, 0.0], [0.0, 0.0, 48.679]], "sites_fractional": [["Ga", 0.9992, 0.5043, 0.5751], ["Ga", 0.1688, 0.833, 0.5756], ["Ga", 0.0021, 0.9982, 0.5751], ["Ga", 0.1563, 0.3271, 0.5776], ["Ga", 0.3332, 0.6652, 0.5752], ["Ga", 0.3287, 0.1657, 0.5763], ["Ga", 0.4964, 0.499, 0.5762], ["Ga", 0.6617, 0.8332, 0.5764], ["Ga", 0.4987, 0.9981, 0.5756], ["Ga", 0.6582, 0.3284, 0.5776], ["Ga", 0.8293, 0.6754, 0.578], ["Ga", 0.8311, 0.1689, 0.5746], ["N", 0.1651, 0.6652, 0.5615], ["N", 0.3335, 0.0012, 0.5632], ["N", 0.1626, 0.1669, 0.5624], ["N", 0.3259, 0.4933, 0.5642], ["N", 0.497, 0.8308, 0.5618], ["N", 0.4954, 0.3323, 0.5635], ["N", 0.6622, 0.6674, 0.5629], ["N", 0.8331, 0.9988, 0.564], ["N", 0.665, 0.1672, 0.5624], ["N", 0.8281, 0.5028, 0.566], ["N", 0.0005, 0.8308, 0.5629], ["N", 0.9976, 0.3381, 0.5626], ["Ga", 0.1668, 0.6667, 0.5224], ["Ga", 0.3336, 0.0002, 0.5232], ["Ga", 0.1665, 0.1672, 0.5229], ["Ga", 0.332, 0.4987, 0.5236], ["Ga", 0.4997, 0.833, 0.5226], ["Ga", 0.4993, 0.3332, 0.5235], ["Ga", 0.6661, 0.667, 0.5232], ["Ga", 0.8331, 0.9994, 0.5234], ["Ga", 0.6662, 0.1668, 0.5229], ["Ga", 0.8321, 0.5006, 0.5241], ["Ga", 0.0001, 0.8324, 0.523], ["Ga", 0.0006, 0.3345, 0.5228], ["N", 0.0, 0.5, 0.5099], ["N", 0.1667, 0.8333, 0.5099], ["N", 0.0, 0.0, 0.5099], ["N", 0.1667, 0.3333, 0.5099], ["N", 0.3333, 0.6667, 0.5099], ["N", 0.3333, 0.1667, 0.5099], ["N", 0.5, 0.5, 0.5099], ["N", 0.6667, 0.8333, 0.5099], ["N", 0.5, 0.0, 0.5099], ["N", 0.6667, 0.3333, 0.5099], ["N", 0.8333, 0.6667, 0.5099], ["N", 0.8333, 0.1667, 0.5099], ["Ga", 0.0, 0.5, 0.4697], ["Ga", 0.1667, 0.8333, 0.4697], ["Ga", 0.0, 0.0, 0.4697], ["Ga", 0.1667, 0.3333, 0.4697], ["Ga", 0.3333, 0.6667, 0.4697], ["Ga", 0.3333, 0.1667, 0.4697], ["Ga", 0.5, 0.5, 0.4697], ["Ga", 0.6667, 0.8333, 0.4697], ["Ga", 0.5, 0.0, 0.4697], ["Ga", 0.6667, 0.3333, 0.4697], ["Ga", 0.8333, 0.6667, 0.4697], ["Ga", 0.8333, 0.1667, 0.4697], ["N", 0.1667, 0.6667, 0.4565], ["N", 0.3333, 1.0, 0.4565], ["N", 0.1667, 0.1667, 0.4565], ["N", 0.3333, 0.5, 0.4565], ["N", 0.5, 0.8333, 0.4565], ["N", 0.5, 0.3333, 0.4565], ["N", 0.6667, 0.6667, 0.4565], ["N", 0.8333, 1.0, 0.4565], ["N", 0.6667, 0.1667, 0.4565], ["N", 0.8333, 0.5, 0.4565], ["N", 0.0, 0.8333, 0.4565], ["N", 1.0, 0.3333, 0.4565], ["Ga", 0.1667, 0.6667, 0.4163], ["Ga", 0.3333, 1.0, 0.4163], ["Ga", 0.1667, 0.1667, 0.4163], ["Ga", 0.3333, 0.5, 0.4163], ["Ga", 0.5, 0.8333, 0.4163], ["Ga", 0.5, 0.3333, 0.4163], ["Ga", 0.6667, 0.6667, 0.4163], ["Ga", 0.8333, 1.0, 0.4163], ["Ga", 0.6667, 0.1667, 0.4163], ["Ga", 0.8333, 0.5, 0.4163], ["Ga", 0.0, 0.8333, 0.4163], ["Ga", 1.0, 0.3333, 0.4163], ["N", 0.0, 0.5, 0.4032], ["N", 0.1667, 0.8333, 0.4032], ["N", 0.0, 0.0, 0.4032], ["N", 0.1667, 0.3333, 0.4032], ["N", 0.3333, 0.6667, 0.4032], ["N", 0.3333, 0.1667, 0.4032], ["N", 0.5, 0.5, 0.4032], ["N", 0.6667, 0.8333, 0.4032], ["N", 0.5, 0.0, 0.4032], ["N", 0.6667, 0.3333, 0.4032], ["N", 0.8333, 0.6667, 0.4032], ["N", 0.8333, 0.1667, 0.4032], ["Ga", 0.0, 0.5, 0.363], ["Ga", 0.1667, 0.8333, 0.363], ["Ga", 0.0, 0.0, 0.363], ["Ga", 0.1667, 0.3333, 0.363], ["Ga", 0.3333, 0.6667, 0.363], ["Ga", 0.3333, 0.1667, 0.363], ["Ga", 0.5, 0.5, 0.363], ["Ga", 0.6667, 0.8333, 0.363], ["Ga", 0.5, 0.0, 0.363], ["Ga", 0.6667, 0.3333, 0.363], ["Ga", 0.8333, 0.6667, 0.363], ["Ga", 0.8333, 0.1667, 0.363], ["N", 0.1667, 0.6667, 0.3498], ["N", 0.3333, 1.0, 0.3498], ["N", 0.1667, 0.1667, 0.3498], ["N", 0.3333, 0.5, 0.3498], ["N", 0.5, 0.8333, 0.3498], ["N", 0.5, 0.3333, 0.3498], ["N", 0.6667, 0.6667, 0.3498], ["N", 0.8333, 1.0, 0.3498], ["N", 0.6667, 0.1667, 0.3498], ["N", 0.8333, 0.5, 0.3498], ["N", 0.0, 0.8333, 0.3498], ["N", 1.0, 0.3333, 0.3498], ["H", 0.3333, 1.0, 0.3289], ["H", 0.1667, 0.1667, 0.3289], ["H", 0.3333, 0.5, 0.3289], ["H", 0.5, 0.8333, 0.3289], ["H", 0.6667, 0.6667, 0.3289], ["H", 0.6667, 0.1667, 0.3289], ["H", 0.8333, 0.5, 0.3289], ["H", 0.0, 0.8333, 0.3289], ["H", 1.0, 0.3333, 0.3289], ["Ga", 0.0012, 0.5045, 0.0006], ["Ga", 0.1638, 0.8308, 0.001], ["Ga", 0.9994, 0.9995, 0.9992], ["Ga", 0.1658, 0.3323, 0.0005], ["Ga", 0.3364, 0.6638, 0.9988], ["Ga", 0.3283, 0.1651, 0.0], ["Ga", 0.4973, 0.5048, 0.9983], ["Ga", 0.6709, 0.8352, 0.9996], ["Ga", 0.4975, 0.9962, 0.9999], ["Ga", 0.6681, 0.3371, 0.0007], ["Ga", 0.8311, 0.6672, 0.0006], ["Ga", 0.8343, 0.1685, 0.0063], ["N", 0.171, 0.6676, 0.0128], ["N", 0.3329, 0.9997, 0.0132], ["N", 0.1633, 0.1644, 0.0136], ["N", 0.33, 0.4965, 0.014], ["N", 0.5032, 0.8336, 0.0126], ["N", 0.4988, 0.3345, 0.0111], ["N", 0.6657, 0.6671, 0.0133], ["N", 0.8366, 0.0037, 0.0141], ["N", 0.6655, 0.1683, 0.0127], ["N", 0.8317, 0.4996, 0.0148], ["N", 0.9979, 0.8332, 0.0136], ["N", 0.9999, 0.3372, 0.0134], ["Ga", 0.1682, 0.6671, 0.053], ["Ga", 0.333, 1.0, 0.0532], ["Ga", 0.1658, 0.1661, 0.0532], ["Ga", 0.3334, 0.5, 0.0532], ["Ga", 0.5004, 0.8327, 0.0527], ["Ga", 0.4994, 0.3342, 0.0525], ["Ga", 0.6664, 0.6663, 0.053], ["Ga", 0.834, 0.9987, 0.0541], ["Ga", 0.665, 0.1669, 0.0539], ["Ga", 0.8333, 0.5004, 0.0539], ["Ga", 0.9994, 0.8332, 0.0533], ["Ga", 0.0019, 0.3356, 0.0539], ["N", 0.0, 0.5, 0.0665], ["N", 0.1667, 0.8333, 0.0665], ["N", 0.0, 0.0, 0.0665], ["N", 0.1667, 0.3333, 0.0665], ["N", 0.3333, 0.6667, 0.0665], ["N", 0.3333, 0.1667, 0.0665], ["N", 0.5, 0.5, 0.0665], ["N", 0.6667, 0.8333, 0.0665], ["N", 0.5, 0.0, 0.0665], ["N", 0.6667, 0.3333, 0.0665], ["N", 0.8333, 0.6667, 0.0665], ["N", 0.8333, 0.1667, 0.0665], ["Ga", 0.0, 0.5, 0.1067], ["Ga", 0.1667, 0.8333, 0.1067], ["Ga", 0.0, 0.0, 0.1067], ["Ga", 0.1667, 0.3333, 0.1067], ["Ga", 0.3333, 0.6667, 0.1067], ["Ga", 0.3333, 0.1667, 0.1067], ["Ga", 0.5, 0.5, 0.1067], ["Ga", 0.6667, 0.8333, 0.1067], ["Ga", 0.5, 0.0, 0.1067], ["Ga", 0.6667, 0.3333, 0.1067], ["Ga", 0.8333, 0.6667, 0.1067], ["Ga", 0.8333, 0.1667, 0.1067], ["N", 0.1667, 0.6667, 0.1199], ["N", 0.3333, 1.0, 0.1199], ["N", 0.1667, 0.1667, 0.1199], ["N", 0.3333, 0.5, 0.1199], ["N", 0.5, 0.8333, 0.1199], ["N", 0.5, 0.3333, 0.1199], ["N", 0.6667, 0.6667, 0.1199], ["N", 0.8333, 1.0, 0.1199], ["N", 0.6667, 0.1667, 0.1199], ["N", 0.8333, 0.5, 0.1199], ["N", 0.0, 0.8333, 0.1199], ["N", 1.0, 0.3333, 0.1199], ["Ga", 0.1667, 0.6667, 0.1601], ["Ga", 0.3333, 1.0, 0.1601], ["Ga", 0.1667, 0.1667, 0.1601], ["Ga", 0.3333, 0.5, 0.1601], ["Ga", 0.5, 0.8333, 0.1601], ["Ga", 0.5, 0.3333, 0.1601], ["Ga", 0.6667, 0.6667, 0.1601], ["Ga", 0.8333, 1.0, 0.1601], ["Ga", 0.6667, 0.1667, 0.1601], ["Ga", 0.8333, 0.5, 0.1601], ["Ga", 0.0, 0.8333, 0.1601], ["Ga", 1.0, 0.3333, 0.1601], ["N", 0.0, 0.5, 0.1732], ["N", 0.1667, 0.8333, 0.1732], ["N", 0.0, 0.0, 0.1732], ["N", 0.1667, 0.3333, 0.1732], ["N", 0.3333, 0.6667, 0.1732], ["N", 0.3333, 0.1667, 0.1732], ["N", 0.5, 0.5, 0.1732], ["N", 0.6667, 0.8333, 0.1732], ["N", 0.5, 0.0, 0.1732], ["N", 0.6667, 0.3333, 0.1732], ["N", 0.8333, 0.6667, 0.1732], ["N", 0.8333, 0.1667, 0.1732], ["Ga", 0.0, 0.5, 0.2134], ["Ga", 0.1667, 0.8333, 0.2134], ["Ga", 0.0, 0.0, 0.2134], ["Ga", 0.1667, 0.3333, 0.2134], ["Ga", 0.3333, 0.6667, 0.2134], ["Ga", 0.3333, 0.1667, 0.2134], ["Ga", 0.5, 0.5, 0.2134], ["Ga", 0.6667, 0.8333, 0.2134], ["Ga", 0.5, 0.0, 0.2134], ["Ga", 0.6667, 0.3333, 0.2134], ["Ga", 0.8333, 0.6667, 0.2134], ["Ga", 0.8333, 0.1667, 0.2134], ["N", 0.1667, 0.6667, 0.2266], ["N", 0.3333, 1.0, 0.2266], ["N", 0.1667, 0.1667, 0.2266], ["N", 0.3333, 0.5, 0.2266], ["N", 0.5, 0.8333, 0.2266], ["N", 0.5, 0.3333, 0.2266], ["N", 0.6667, 0.6667, 0.2266], ["N", 0.8333, 1.0, 0.2266], ["N", 0.6667, 0.1667, 0.2266], ["N", 0.8333, 0.5, 0.2266], ["N", 0.0, 0.8333, 0.2266], ["N", 1.0, 0.3333, 0.2266], ["H", 0.3333, 1.0, 0.2475], ["H", 0.1667, 0.1667, 0.2475], ["H", 0.3333, 0.5, 0.2475], ["H", 0.5, 0.8333, 0.2475], ["H", 0.6667, 0.6667, 0.2475], ["H", 0.6667, 0.1667, 0.2475], ["H", 0.8333, 0.5, 0.2475], ["H", 0.0, 0.8333, 0.2475], ["H", 1.0, 0.3333, 0.2475], ["O", 0.1181, 0.9346, 0.8576], ["O", 0.4811, 0.0452, 0.6717], ["B", 0.9067, 0.3163, 0.9135], ["O", 0.3613, 0.9589, 0.7128], ["B", 0.8402, 0.7, 0.7176], ["B", 0.8842, 0.6846, 0.8062], ["O", 0.9685, 0.2942, 0.9357], ["O", 0.512, 0.5264, 0.6133], ["O", 0.8291, 0.5463, 0.8137], ["O", 0.9386, 0.3044, 0.8868], ["B", 0.9045, 0.0314, 0.6616], ["B", 0.8432, 0.9076, 0.9497], ["B", 0.3134, 0.8313, 0.7741], ["O", 0.0375, 0.9761, 0.6127], ["O", 0.4387, 0.61, 0.9213], ["B", 0.7602, 0.612, 0.764], ["O", 0.7163, 0.3116, 0.7974], ["B", 0.7009, 0.3007, 0.9365], ["B", 0.1929, 0.6827, 0.6153], ["B", 0.1069, 0.586, 0.7691], ["O", 0.8532, 0.7178, 0.7809], ["B", 0.3883, 0.6089, 0.8963], ["O", 0.2965, 0.254, 0.8191], ["B", 0.4011, 0.6662, 0.6857], ["B", 0.0784, 0.7597, 0.7036], ["B", 0.7789, 0.0982, 0.7292], ["O", 0.1444, 0.3788, 0.8212], ["B", 0.2701, 0.4077, 0.6993], ["O", 0.1803, 0.7243, 0.7057], ["O", 0.1101, 0.9594, 0.9061], ["O", 0.9378, 0.1632, 0.8503], ["O", 0.3083, 0.5443, 0.6985], ["Nb", 0.1938, 0.9819, 0.9409], ["B", 0.852, 0.5212, 0.9613], ["O", 0.1757, 0.3061, 0.9172], ["O", 0.1007, 0.2766, 0.614], ["O", 0.0457, 0.0244, 0.8206], ["O", 0.9592, 0.9651, 0.7333], ["B", 0.7432, 0.4458, 0.7956], ["O", 0.3023, 0.6636, 0.6125], ["O", 0.7899, 0.1535, 0.7032], ["O", 0.7247, 0.8629, 0.9642], ["O", 0.6984, 0.2305, 0.6554], ["B", 0.2205, 0.3494, 0.8914], ["O", 0.9744, 0.7798, 0.8241], ["O", 0.9512, 0.677, 0.7156], ["B", 0.56, 0.9859, 0.7578], ["B", 0.5942, 0.9393, 0.6251], ["B", 0.9042, 0.9276, 0.7074], ["O", 0.0989, 0.1438, 0.7648], ["O", 0.317, 0.1563, 0.7773], ["O", 0.4155, 0.7881, 0.6962], ["O", 0.8518, 0.9198, 0.645], ["O", 0.9715, 0.5198, 0.9642], ["B", 0.8975, 0.4056, 0.7439], ["B", 0.7044, 0.3108, 0.6332], ["O", 0.521, 0.9886, 0.612], ["B", 0.4843, 0.0598, 0.941], ["O", 0.6093, 0.276, 0.6134], ["B", 0.9579, 0.4759, 0.6363], ["O", 0.1695, 0.0381, 0.6538], ["O", 0.8504, 0.1845, 0.612], ["O", 0.4349, 0.8636, 0.7604], ["O", 0.5918, 0.0964, 0.7751], ["B", 0.2262, 0.1561, 0.7583], ["O", 0.8286, 0.0633, 0.894], ["O", 0.1118, 0.8809, 0.6899], ["O", 0.5652, 0.7488, 0.8277], ["O", 0.4324, 0.7272, 0.8807], ["O", 0.2615, 0.1658, 0.7314], ["B", 0.6041, 0.0887, 0.6591], ["O", 0.514, 0.0077, 0.9632], ["O", 0.4719, 0.6688, 0.663], ["O", 0.8286, 0.7922, 0.7004], ["O", 0.952, 0.1699, 0.6531], ["O", 0.457, 0.9425, 0.8335], ["O", 0.6514, 0.9954, 0.7381], ["O", 0.3061, 0.9021, 0.7959], ["O", 0.288, 0.137, 0.963], ["O", 0.4021, 0.1162, 0.8196], ["B", 0.3494, 0.2367, 0.7105], ["O", 0.3582, 0.993, 0.9274], ["O", 0.294, 0.4852, 0.8833], ["B", 0.3949, 0.9908, 0.8158], ["O", 0.6803, 0.5943, 0.6609], ["O", 0.1515, 0.5068, 0.7826], ["O", 0.1457, 0.3055, 0.9644], ["O", 0.4295, 0.1927, 0.6977], ["O", 0.6847, 0.4781, 0.7739], ["O", 0.9792, 0.9719, 0.9611], ["O", 0.2878, 0.1435, 0.6127], ["B", 0.9195, 0.8535, 0.6299], ["Nb", 0.9596, 0.306, 0.6886], ["B", 0.8997, 0.1748, 0.876], ["O", 0.7716, 0.2888, 0.7504], ["O", 0.1256, 0.3143, 0.6986], ["B", 0.9864, 0.0831, 0.7474], ["O", 0.8332, 0.8898, 0.9219], ["O", 0.3514, 0.6489, 0.9623], ["O", 0.9987, 0.4376, 0.6599], ["B", 0.0878, 0.9039, 0.6636], ["O", 0.8265, 0.4395, 0.63], ["O", 0.0543, 0.5497, 0.6155], ["B", 0.3372, 0.1744, 0.8051], ["O", 0.8996, 0.1371, 0.7444], ["O", 0.9274, 0.031, 0.6892], ["O", 0.184, 0.7987, 0.6124], ["O", 0.6269, 0.8427, 0.614], ["Nb", 0.4312, 0.7608, 0.842], ["O", 0.9679, 0.5149, 0.7612], ["O", 0.4873, 0.5304, 0.9621], ["B", 0.4254, 0.5959, 0.9494], ["B", 0.1888, 0.5051, 0.8092], ["B", 0.0983, 0.3047, 0.9393], ["B", 0.0429, 0.9135, 0.8331], ["Nb", 0.1215, 0.212, 0.8358], ["O", 0.9534, 0.4102, 0.7183], ["O", 0.7207, 0.3766, 0.961], ["O", 0.5801, 0.1868, 0.9303], ["B", 0.8588, 0.9585, 0.898], ["O", 0.1917, 0.2475, 0.8719], ["O", 0.1433, 0.833, 0.9635], ["O", 0.1881, 0.7237, 0.7645], ["O", 0.7426, 0.6351, 0.7374], ["O", 0.8074, 0.3536, 0.9181], ["B", 0.1712, 0.0586, 0.6258], ["O", 0.8127, 0.7483, 0.6123], ["O", 0.8246, 0.6255, 0.9638], ["Nb", 0.6094, 0.6631, 0.6393], ["O", 0.9229, 0.9267, 0.8772], ["O", 0.2651, 0.6252, 0.824], ["O", 0.6399, 0.9902, 0.6512], ["B", 0.6941, 0.2339, 0.7743], ["B", 0.0516, 0.9388, 0.8807], ["B", 0.4238, 0.0673, 0.6945], ["O", 0.985, 0.8038, 0.6482], ["B", 0.9705, 0.2131, 0.6243], ["B", 0.3208, 0.8227, 0.705], ["O", 0.361, 0.3606, 0.7016]]}, "definitions": "The barrier for holes is the channel's valence edge less the insulator's, and that for electrons is the insulator's conduction edge less the channel's. By our own rule, the glass's valence edge passes over one filled level for every 20 anions, which in oxides usually puts it 0.2 to 0.7 eV under the highest, and with nitrogen can put it further. Its conduction edge passes over up to as many empty levels that are spread over fewer than ten atoms.", "run_times": ["r²SCAN and HSE06 on the channel's crystal (4 atoms): 11 s on 16 vCPUs (Intel Xeon).", "melt, quench and vibrations of the glass with PET-MAD, 6 runs (130 atoms): 2,353 to 3,696 s each on 4 vCPUs (AMD EPYC).", "r²SCAN relaxation of the glass in the DFT code, 6 runs (130 atoms): 389 to 1,082 s each on 16 vCPUs (AMD EPYC, Intel Xeon).", "levels of the glass in the DFT code, once with HSE06 and twice with dielectric-dependent PBE0, 6 runs (130 atoms): 243 to 851 s each on 16 vCPUs (AMD EPYC, Intel Xeon).", "melt and quench of the insulator on the channel with PET-MAD, 10 runs (307 atoms): 897 to 2,189 s each on 16 vCPUs (AMD EPYC, Intel Xeon).", "r²SCAN relaxation of the stack in the DFT code, 10 runs (397 atoms): 556 to 1,227 s each on 16 vCPUs (AMD EPYC, Intel Xeon)."]}